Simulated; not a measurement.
{"formula": "Li8CoO6", "space_group": "P6_3cm", "property": "relaxed structure and formation energy", "method": {"name": "r²SCAN+U (U = 2.3 eV on Co)", "program": "dft", "known_error": "On oxides and halides with a U in our tests, it missed measured formation enthalpies by 0.03 eV per atom and volumes by 1% on average. Its competing phases and elements may have used any of our builds. Put on one zero, their energies agreed within 0.13 meV per atom in nine of ten, but about one magnetic run in fifty ended in another state."}, "notes": ["A learned potential took the relaxation's first steps, and DFT finished it. No distortion of lower symmetry was looked for, except any that an order of spins or orbitals brings, so the crystal may be unstable against one.", "The hull is built from a list of measured and predicted phases of these elements, in the same method. Most of those were relaxed by a learned potential and then loosely by DFT, which in a few left the potential's cell as it was.", "The energies of the metals with a U, and of O₂, F₂ and Cl₂, each have a shift that is fitted to measured formation enthalpies.", "A label such as Li1 counts that element's sites, in the structure's order.", "The formation energy is relative to bcc Li, Co's fitted energy and O₂'s fitted energy.", "In our tests on oxides, the gap in r²SCAN with a U missed measured ones by 0.5 eV on average, and was about as often too wide as too narrow.", "r²SCAN+U can choose the wrong magnetic order, or give one to a crystal that really has none."], "structure": {"cell": {"a": 5.475, "c": 10.711}, "sites": [["Li", "4b", "1/3", "2/3", 0], ["Li", "6c", 0.3135, 0, 0.139], ["Li", "6c", 0.3912, 0, 0.7788], ["Co", "2a", 0, 0, 0.4106], ["O", "2a", 0, 0, 0.2395], ["O", "4b", "1/3", "2/3", 0.1902], ["O", "6c", 0.3123, 0, 0.9575]], "relaxed_in": "r²SCAN+U (U = 2.3 eV on Co)", "before_relaxation": {"source": "a calculated one from the Materials Project", "space_group": "P6_3cm", "cell": {"a": 5.457, "c": 10.674}, "sites": [["Li", "4b", "1/3", "2/3", 0], ["Li", "6c", 0.3111, 0, 0.1379], ["Li", "6c", 0.3893, 0, 0.7779], ["Co", "2a", 0, 0, 0.41], ["O", "2a", 0, 0, 0.2378], ["O", "4b", "1/3", "2/3", 0.1891], ["O", "6c", 0.3131, 0, 0.9567]]}}, "values": {"formation_energy_eV_per_atom": -1.866, "energy_above_hull_meV_per_atom": 26, "band_gap_eV": 1.48, "gap_is_direct": false, "least_direct_gap_eV": 1.53, "density_g_per_cm3": 2.51, "volume_Å3_per_atom": 9.27, "magnetic_order": "ferromagnetic", "kind_of_order_is_decided_in_this_method": false, "net_moment_μB_per_formula_unit": 5.0, "dimensions_of_bonding": 3, "is_polar": true, "nearest_neighbours_Å": {"Co–O": 1.78, "Li–O": 1.94}, "neighbours": {"Li1 and Li2": "4 O at 1.94 to 2.04 Å [LiO₄ tetrahedron, angles 104 to 122°]", "Li3": "4 O (2 at 1.94, 1 at 1.96 and 1 at 2.18 Å) [LiO₄, with angles of 88, 102, 109 and 123°]", "Co": "4 O (3 at 1.78 and 1 at 1.83 Å) [CoO₄ tetrahedron]", "O1": "1 Co at 1.83 Å and 6 Li (3 at 2.03 and 3 at 2.18 Å)", "O2": "7 Li (3 at 1.94, 3 at 1.96 and 1 at 2.04 Å)", "O3": "1 Co at 1.78 Å and 4 Li (3 at 1.94 and 1 at 1.96 Å)"}, "shortest_distances_of_other_pairs_Å": {"Li–Li": 2.2, "Li–Co": 2.56}, "lowest_mixture_of_other_formulas": [{"formula": "Li2O", "space_group": "Fm-3m", "share_of_atoms": 0.6, "formation_energy_eV_per_atom": -2.031, "structure_is_from": "the Materials Project"}, {"formula": "Li2CoO3", "space_group": "C2/m", "share_of_atoms": 0.4, "formation_energy_eV_per_atom": -1.682, "structure_is_from": "the Materials Project"}], "energy_above_that_mixture_meV_per_atom": 26}, "notes_on_the_results": {"notes": ["Through its 4 O, Li1 shares edges with 3 Li, and corners with 9 Li (Li–O–Li 96 to 119°) and 3 Co. Through its 4 O, Li2 shares edges with 5 Li, and corners with 10 Li (Li–O–Li 94 to 167°) and 2 Co. Through its 4 O, Li3 shares edges with 3 Li and 1 Co, and corners with 14 Li (Li–O–Li 96 to 167°). Through its 4 O, Co shares edges with 3 Li, and corners with 12 Li.", "Another structure of this formula, one built by analogy in space group R-3, lies 22 meV per atom above the crystal.", "The relaxed crystal is itself among the listed phases, one from the Materials Project, and the Materials Project or the COD lists a sample in its space group.", "Occupations of the d shells' natural orbitals, out of 1 for each spin, with U = 2.3 eV on Co: Co, majority 1.00 × 2, 0.99 × 3 and minority 0.43 × 2, 0.42, 0.31 × 2.", "The band gap runs from the top of the valence bands at Γ in the majority spin to the bottom of the conduction bands at M in the other. The least direct gap within one spin lies at Γ."]}, "run_times": {"relaxation_and_ground_state": ["r²SCAN+U single point, 4 runs (30 atoms, 75 k-points): from 17 s (light settings) to 39 s (spin-polarised) on 4 vCPUs (AMD EPYC), summing to 1.9 min.", "r²SCAN+U single point, 12 runs (spin-polarised): from 11 s (30 atoms, 75 k-points, light settings) to 84 s (60 atoms, 96 k-points) on 16 vCPUs (AMD EPYC), summing to 5.3 min.", "r²SCAN+U relaxation (30 atoms, 75 k-points, spin-polarised, 5 steps): 16 s on 16 vCPUs (AMD EPYC).", "r²SCAN+U single point with band energies, 2 runs (30 atoms, 192 k-points, spin-polarised): 23 s (bands at 8 k-points) and 29 s (bands at 36 k-points) on 16 vCPUs (AMD EPYC).", "Together these used 1.8 vCPU-hours."]}}